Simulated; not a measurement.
{"formula": "Tl3BiPu3Se8", "space_group": "R-3m", "property": "electric field gradients and quadrupole couplings", "method": {"name": "r²SCAN+rVV10", "program": "dft", "known_error": "In our tests on 74 crystals, none a known magnet or with a U, 83 quadrupole couplings lay typically 10% from the measured ones, but small ones can be far off, and in four salts with nearly degenerate d orbitals Fe's Mössbauer splittings were mostly 1.6 to 3 times too large."}, "notes": ["The gradients are for atoms at rest. Vzz is the tensor's principal value of largest size. A coupling is the size of eQVzz/h, for the isotope's tabulated quadrupole moment Q (Stone, IAEA, INDC(NDS)-0833, 2021, and for Bi arXiv:2503.19488). A site's number counts its element's sites in the structure's order. The gradients are calculated with harder PAW data than usual, which can change the gradients at elements other than Bi by about a tenth.", "Spin–orbit coupling is left out, which can move the gradients at and beside Tl, Bi and Pu. In our tests it moved some heavy elements' by next to nothing, and Bi's in Bi₂Se₃ by over half.", "The gradients are those of the magnetic state, whose order, uneven filling of the orbitals or slight distortion can give a site a gradient or an asymmetry that the structure's symmetry forbids. Where it makes a site's atoms differ, the largest is given. An NQR line leaves out the hyperfine field of that order, which would split it.", "The remaining notes are on the crystal's structure and ground state.", "A partly filled 5f shell has several states in r²SCAN, and a calculation can end in one that is up to 0.1 eV per atom above the lowest, with another gap and another ranking of the magnetic orders.", "r²SCAN+rVV10 can give a metal moments that are too large, or that the real one lacks, and can choose the wrong order."], "caution": "Some of these results are doubtful; see the notes after them.", "values": {"sites": {"Tl": {"Vzz_1e21_V_per_m2": -5.08, "asymmetry": 0.37}, "Bi": {"Vzz_1e21_V_per_m2": -12.2, "asymmetry": 0.0, "Vzz_axis": "along c", "isotope": "209Bi", "quadrupole_coupling_size_MHz": 125, "highest_NQR_line_MHz": 20.8}, "Pu": {"Vzz_1e21_V_per_m2": null}, "Se1": {"Vzz_1e21_V_per_m2": 5.03, "asymmetry": 0.0}, "Se2": {"Vzz_1e21_V_per_m2": 10.8, "asymmetry": 0.39}}}, "structure": {"cell": {"a": 8.418, "c": 22.76}, "sites": [["Tl", "9d", 0.5, 0, 0.5], ["Bi", "3a", 0, 0, 0], ["Pu", "9e", 0.5, 0, 0], ["Se", "6c", 0, 0, 0.2645], ["Se", "18h", 0.1617, 0.8383, 0.5966]], "relaxed_in": "r²SCAN+rVV10", "starting_structure": "a calculated one from the Alexandria database"}, "ground_state": {"method": "r²SCAN+rVV10", "program": "dft", "energy_above_hull_meV_per_atom": 29, "magnetic_order": "antiferromagnetic", "kind_of_order_is_decided_in_this_method": false}, "notes_on_the_results": {"notes": ["In 10²¹ V/m², Vzz comes out as −9.23 (asymmetry 0.93) at Pu. That isn't given as a value, since the f shell may be partly filled, and this calculation can't be relied on for which of its orbitals are filled.", "By Löwdin's projections, Bi's p orbital along the axis of Vzz holds 0.78 electrons, and the two across it 0.72 each on average. These counts move charge from anions to cations, so they compare only between sites with like neighbours, and to about 0.03 electron. In our tests an imbalance of under 0.2 electron followed the gradient poorly.", "At Tl, Se1 and Se2, a coarser mesh of k-points may change the gradient by up to a quarter, or by 0.04 × 10²¹ V/m² where it is small.", "Where the asymmetry is near 1, Vzz's sign and axis say little.", "The remaining notes are on the crystal's structure and ground state.", "The ground state's moments on plutonium are the spins alone, without the orbital moments that spin–orbit coupling brings. The real moments on plutonium, and their order, may be quite different, or they may vanish.", "The magnetic order is undecided, since the lowest states are too close to rank with confidence.", "The ground state's Fermi level lies about 0.1 eV above a gap of about 0.4 eV, with 4 electrons between them for every 30 atoms. r²SCAN puts the filled 5f levels of plutonium too high and the empty ones too low, which can close a gap."]}, "run_times": {"this_property": ["r²SCAN+rVV10 single point with electric field gradients, 2 runs (30 atoms, spin-polarised, 800 eV cutoff): 15 min (64 k-points) and 15 min (108 k-points) on 32 vCPUs (Intel Xeon).", "r²SCAN+rVV10 single point (30 atoms, 108 k-points, spin-polarised): 6.6 min on 16 vCPUs (Intel Xeon).", "Together these used 18 vCPU-hours."]}}